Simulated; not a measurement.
{"material": "Sr(111) on VB(101) (CrB structure)", "family": "metal films on borides", "design": {"metal": "Sr(111)", "substrate": "VB(101)"}, "interface": "Sr(111) on VB(101) (CrB structure)", "metal_structure": "fcc", "model": "A clean film on a clean face, at 0 K. It is strained to a common cell with at least six of its atoms to a layer, and never to a smaller one or a multiple of that, even where the two lattices match, so it usually meets the face at many different sites. The work of adhesion is the work to part them, or twice the metal's surface energy if that is less. The contact angle follows from it by the Young–Dupré equation.", "method": "r²SCAN+rVV10 with PAW at 450 eV, in the DFT code. The learned potential PET-MAD searched for the face's reconstruction and the film's placing, and DFT relaxed the lowest that it found, with the ceramic's lower half held and the film's outer layers rigid. There is no dipole correction. Each material's crystal and surface energy, and an insulator's band edges, were calculated once beforehand, and aren't among this design's timed runs.", "check_against_measurements": {"summary": "The work of adhesion was compared with published wetting, mostly read at second hand (Samsonov 1973, Passerone 2006 and 2007, and others). Nearly all is of liquid drops, whose works were divided by 0.78, the median ratio of the liquids' measured tensions to the calculated surface energies. On 18 pairs, changes were 1.21 J/m² off, against 1.36 for predicting none. All 18 were calculated to wet fully, though 13 were measured at over 90°, perhaps on oxidised faces. Each value is then twice the metal's surface energy, whatever the substrate. With one disputed pair, Cu on TiB₂, the method is no better than predicting no change. The height is unchecked. Those pairs are all on TiB₂, ZrB₂ and HfB₂, so the other borides are unchecked, as are films of Sb, Bi and compounds.", "properties": {"work of adhesion": {"bar": "missed, with an error in a change of 1.21 J/m² where at most 0.45 was allowed, and 55% of signs right where 80% were needed", "least_change_taken_as_resolved": "1.3 J/m²"}}}, "known_limit": "The work to part is the strained film's, while the metal's surface energy is the unstrained one. The contact angle, the cap on the work of adhesion and any interface energy therefore mix the two, and may be biased where the strain changes the film's area by over 5%, as it does in this cell. The size of that bias wasn't calculated.", "work_of_adhesion_J_per_m2": 0.86, "work_to_part_J_per_m2": 2.1, "work_to_part_before_sides_relax_J_per_m2": 2.22, "work_to_part_by_PET_MAD_J_per_m2": 1.85, "given_back_as_sides_relax_J_per_m2": {"film": 0.09, "ceramic": 0.04}, "contact_angle_degrees": 0, "metal_surface_energy_J_per_m2": 0.43, "ceramic_surface_energy_mean_of_both_faces_J_per_m2": 3.91, "first_layer_above_highest_ceramic_atom_angstrom": 2.26, "first_layer_to_nearest_ceramic_atom": {"Sr–V": {"least_angstrom": 3.0, "mean_angstrom": 3.21, "film_atoms": 9, "film_atoms_near_the_least": 8, "near_means_within_angstrom": 0.35}, "Sr–B": {"least_angstrom": 2.64, "mean_angstrom": 2.86, "film_atoms": 9, "film_atoms_near_the_least": 8, "near_means_within_angstrom": 0.35}}, "in_the_top_angstrom_of_a_cell_of_the_bare_face": "4 B and 2 V", "area_angstrom2": 135.2, "film_principal_strains": [0.0065, -0.0632], "angle_as_laid_between_film_shortest_in_plane_bond_and_face_shortest_repeat_degrees": 0.0, "k_mesh": [6, 1, 1], "crystals": ["VB is indexed in Cmcm, with a = 3.025 Å, b = 7.993 Å, c = 2.954 Å, as DFT relaxed it. It started from the Crystallography Open Database's entry 2107291, which PET-MAD relaxed first."], "structure_relaxed_by_PET_MAD": {"cell_angstrom": [[4.228, 0.0, 0.0], [0.0, 31.974, 0.0], [0.0, 0.0, 31.52]], "elements": ["V", "V", "V", "V", "V", "V", "V", "V", "B", "B", "B", "B", "B", "B", "B", "B", "V", "V", "V", "V", "V", "V", "V", "V", "B", "B", "B", "B", "B", "B", "B", "B", "V", "V", "V", "V", "V", "V", "V", "V", "B", "B", "B", "B", "B", "B", "B", "B", "V", "V", "V", "V", "V", "V", "V", "V", "B", "B", "B", "B", "B", "B", "B", "B", "V", "V", "V", "V", "B", "B", "B", "B", "V", "V", "V", "V", "B", "B", "B", "B", "V", "V", "V", "V", "V", "V", "V", "V", "B", "B", "B", "B", "B", "B", "B", "B", "V", "V", "V", "V", "V", "V", "V", "V", "B", "B", "B", "B", "B", "B", "B", "B", "V", "V", "V", "V", "V", "V", "V", "V", "B", "B", "B", "B", "B", "B", "B", "B", "Sr", "Sr", "Sr", "Sr", "Sr", "Sr", "Sr", "Sr", "Sr", "Sr", "Sr", "Sr", "Sr", "Sr", "Sr", "Sr", "Sr", "Sr", "Sr", "Sr", "Sr", "Sr", "Sr", "Sr", "Sr", "Sr", "Sr", "Sr", "Sr", "Sr", "Sr", "Sr", "Sr", "Sr", "Sr", "Sr"], "positions_angstrom": [[0.553, 5.207, 5.536], [0.553, 13.201, 5.536], [0.553, 21.194, 5.536], [0.553, 29.187, 5.536], [2.667, 6.782, 5.536], [2.667, 14.775, 5.536], [2.667, 22.769, 5.536], [2.667, 30.762, 5.536], [0.595, 7.44, 5.5], [0.595, 15.433, 5.5], [0.595, 23.427, 5.5], [0.595, 31.42, 5.5], [2.708, 4.549, 5.5], [2.708, 12.542, 5.5], [2.708, 20.536, 5.5], [2.708, 28.529, 5.5], [1.637, 1.156, 6.544], [1.637, 9.149, 6.544], [1.637, 17.142, 6.544], [1.637, 25.136, 6.544], [3.752, 2.84, 6.545], [3.752, 10.834, 6.545], [3.752, 18.827, 6.545], [3.752, 26.821, 6.545], [1.644, 3.463, 6.384], [1.644, 11.456, 6.384], [1.644, 19.45, 6.384], [1.644, 27.443, 6.384], [3.758, 0.533, 6.384], [3.758, 8.526, 6.384], [3.758, 16.52, 6.384], [3.758, 24.513, 6.384], [2.731, 5.187, 7.592], [2.731, 13.18, 7.592], [2.731, 21.174, 7.592], [2.731, 29.167, 7.592], [0.617, 6.803, 7.592], [0.617, 14.796, 7.592], [0.617, 22.79, 7.592], [0.617, 30.783, 7.592], [2.738, 7.508, 7.57], [2.738, 15.501, 7.57], [2.738, 23.494, 7.57], [2.738, 31.488, 7.57], [0.624, 4.482, 7.57], [0.624, 12.476, 7.57], [0.624, 20.469, 7.57], [0.624, 28.463, 7.57], [3.812, 1.181, 8.627], [3.812, 9.174, 8.627], [3.812, 17.168, 8.627], [3.812, 25.161, 8.627], [1.698, 2.816, 8.627], [1.698, 10.809, 8.627], [1.698, 18.803, 8.627], [1.698, 26.796, 8.627], [3.812, 3.495, 8.627], [3.812, 11.488, 8.627], [3.812, 19.481, 8.627], [3.812, 27.475, 8.627], [1.698, 0.502, 8.627], [1.698, 8.496, 8.627], [1.698, 16.489, 8.627], [1.698, 24.482, 8.627], [0.663, 5.176, 9.735], [0.672, 13.179, 9.711], [0.677, 21.165, 9.703], [0.666, 29.15, 9.711], [0.668, 7.492, 9.716], [0.667, 15.492, 9.697], [0.669, 23.481, 9.679], [0.673, 31.466, 9.691], [2.778, 6.812, 9.735], [2.781, 14.812, 9.713], [2.787, 22.797, 9.702], [2.787, 30.782, 9.708], [2.783, 4.497, 9.717], [2.787, 12.497, 9.696], [2.79, 20.486, 9.695], [2.78, 28.471, 9.698], [1.765, 1.163, 10.758], [1.754, 9.193, 10.727], [1.756, 17.179, 10.743], [1.76, 25.15, 10.753], [3.87, 2.794, 10.73], [3.877, 10.823, 10.759], [3.881, 18.817, 10.768], [3.865, 26.786, 10.751], [1.742, 3.497, 10.754], [1.749, 11.509, 10.755], [1.752, 19.497, 10.756], [1.735, 27.47, 10.749], [3.864, 0.48, 10.752], [3.855, 8.489, 10.756], [3.853, 16.494, 10.744], [3.855, 24.473, 10.74], [2.826, 5.145, 11.837], [2.855, 13.158, 11.761], [2.873, 21.139, 11.766], [2.832, 29.108, 11.777], [0.712, 6.84, 11.835], [0.713, 14.856, 11.776], [0.734, 22.831, 11.714], [0.742, 30.802, 11.744], [2.824, 7.494, 11.971], [2.823, 15.475, 11.945], [2.843, 23.425, 11.954], [2.861, 31.408, 11.951], [0.71, 4.49, 11.972], [0.747, 12.552, 11.958], [0.753, 20.531, 11.941], [0.711, 28.481, 11.937], [3.962, 1.157, 12.813], [3.935, 9.245, 12.78], [3.939, 17.199, 12.764], [3.956, 25.137, 12.772], [1.823, 2.737, 12.776], [1.836, 10.825, 12.822], [1.823, 18.805, 12.813], [1.798, 26.752, 12.782], [3.885, 3.354, 12.795], [3.913, 11.489, 12.87], [3.928, 19.477, 12.931], [3.888, 27.374, 12.9], [1.806, 0.491, 12.877], [1.771, 8.629, 12.788], [1.8, 16.595, 12.88], [1.815, 24.514, 12.911], [7.128, 25.792, 15.576], [5.482, 21.961, 14.485], [3.767, 50.355, 15.626], [6.522, 32.91, 15.639], [4.674, 29.502, 14.58], [6.535, 39.567, 15.107], [4.468, 36.37, 15.099], [6.442, 46.469, 14.624], [4.17, 43.105, 15.627], [5.137, 25.775, 19.19], [7.579, 22.183, 18.653], [5.788, 50.622, 19.214], [4.627, 32.955, 19.178], [6.952, 29.373, 18.701], [4.338, 40.031, 18.924], [6.606, 36.475, 18.887], [3.998, 47.065, 18.679], [6.266, 43.607, 19.141], [7.426, 26.872, 22.518], [5.546, 23.319, 22.518], [3.667, 19.766, 22.518], [6.956, 33.977, 22.518], [5.076, 30.424, 22.518], [6.486, 41.082, 22.518], [4.607, 37.53, 22.518], [6.016, 48.187, 22.518], [4.137, 44.635, 22.518], [7.582, 24.503, 26.02], [5.703, 20.951, 26.02], [3.824, 49.372, 26.02], [7.112, 31.608, 26.02], [5.233, 28.056, 26.02], [6.642, 38.714, 26.02], [4.763, 35.161, 26.02], [6.173, 45.819, 26.02], [4.293, 42.266, 26.02]]}, "structure_relaxed_by_DFT": {"cell_angstrom": [[4.228, 0.0, 0.0], [0.0, 31.974, 0.0], [0.0, 0.0, 31.52]], "elements": ["V", "V", "V", "V", "V", "V", "V", "V", "B", "B", "B", "B", "B", "B", "B", "B", "V", "V", "V", "V", "V", "V", "V", "V", "B", "B", "B", "B", "B", "B", "B", "B", "V", "V", "V", "V", "V", "V", "V", "V", "B", "B", "B", "B", "B", "B", "B", "B", "V", "V", "V", "V", "V", "V", "V", "V", "B", "B", "B", "B", "B", "B", "B", "B", "V", "V", "V", "V", "B", "B", "B", "B", "V", "V", "V", "V", "B", "B", "B", "B", "V", "V", "V", "V", "V", "V", "V", "V", "B", "B", "B", "B", "B", "B", "B", "B", "V", "V", "V", "V", "V", "V", "V", "V", "B", "B", "B", "B", "B", "B", "B", "B", "V", "V", "V", "V", "V", "V", "V", "V", "B", "B", "B", "B", "B", "B", "B", "B", "Sr", "Sr", "Sr", "Sr", "Sr", "Sr", "Sr", "Sr", "Sr", "Sr", "Sr", "Sr", "Sr", "Sr", "Sr", "Sr", "Sr", "Sr", "Sr", "Sr", "Sr", "Sr", "Sr", "Sr", "Sr", "Sr", "Sr", "Sr", "Sr", "Sr", "Sr", "Sr", "Sr", "Sr", "Sr", "Sr"], "positions_angstrom": [[0.553, 5.207, 5.536], [0.553, 13.201, 5.536], [0.553, 21.194, 5.536], [0.553, 29.187, 5.536], [2.667, 6.782, 5.536], [2.667, 14.775, 5.536], [2.667, 22.769, 5.536], [2.667, 30.762, 5.536], [0.595, 7.44, 5.5], [0.595, 15.433, 5.5], [0.595, 23.427, 5.5], [0.595, 31.42, 5.5], [2.708, 4.549, 5.5], [2.708, 12.542, 5.5], [2.708, 20.536, 5.5], [2.708, 28.529, 5.5], [1.637, 1.156, 6.544], [1.637, 9.149, 6.544], [1.637, 17.142, 6.544], [1.637, 25.136, 6.544], [3.752, 2.84, 6.545], [3.752, 10.834, 6.545], [3.752, 18.827, 6.545], [3.752, 26.821, 6.545], [1.644, 3.463, 6.384], [1.644, 11.456, 6.384], [1.644, 19.45, 6.384], [1.644, 27.443, 6.384], [3.758, 0.533, 6.384], [3.758, 8.526, 6.384], [3.758, 16.52, 6.384], [3.758, 24.513, 6.384], [2.731, 5.187, 7.592], [2.731, 13.18, 7.592], [2.731, 21.174, 7.592], [2.731, 29.167, 7.592], [0.617, 6.803, 7.592], [0.617, 14.796, 7.592], [0.617, 22.79, 7.592], [0.617, 30.783, 7.592], [2.738, 7.508, 7.57], [2.738, 15.501, 7.57], [2.738, 23.494, 7.57], [2.738, 31.488, 7.57], [0.624, 4.482, 7.57], [0.624, 12.476, 7.57], [0.624, 20.469, 7.57], [0.624, 28.463, 7.57], [3.812, 1.181, 8.627], [3.812, 9.174, 8.627], [3.812, 17.168, 8.627], [3.812, 25.161, 8.627], [1.698, 2.816, 8.627], [1.698, 10.809, 8.627], [1.698, 18.803, 8.627], [1.698, 26.796, 8.627], [3.812, 3.495, 8.627], [3.812, 11.488, 8.627], [3.812, 19.481, 8.627], [3.812, 27.475, 8.627], [1.698, 0.502, 8.627], [1.698, 8.496, 8.627], [1.698, 16.489, 8.627], [1.698, 24.482, 8.627], [0.663, 5.172, 9.729], [0.67, 13.176, 9.705], [0.672, 21.16, 9.705], [0.665, 29.144, 9.707], [0.666, 7.496, 9.717], [0.666, 15.497, 9.694], [0.664, 23.484, 9.681], [0.667, 31.467, 9.686], [2.778, 6.816, 9.728], [2.782, 14.818, 9.706], [2.78, 22.802, 9.701], [2.78, 30.786, 9.702], [2.779, 4.492, 9.718], [2.784, 12.496, 9.692], [2.785, 20.482, 9.695], [2.778, 28.466, 9.698], [1.752, 1.169, 10.73], [1.752, 9.201, 10.72], [1.758, 17.185, 10.727], [1.752, 25.157, 10.732], [3.865, 2.787, 10.72], [3.869, 10.817, 10.732], [3.876, 18.806, 10.747], [3.864, 26.778, 10.734], [1.737, 3.496, 10.76], [1.744, 11.512, 10.743], [1.747, 19.495, 10.748], [1.734, 27.47, 10.744], [3.855, 0.475, 10.736], [3.852, 8.491, 10.759], [3.855, 16.494, 10.737], [3.852, 24.473, 10.729], [2.82, 5.136, 11.816], [2.846, 13.153, 11.751], [2.851, 21.125, 11.763], [2.822, 29.093, 11.775], [0.706, 6.849, 11.813], [0.709, 14.865, 11.758], [0.711, 22.837, 11.718], [0.722, 30.804, 11.733], [2.817, 7.469, 11.992], [2.82, 15.459, 11.95], [2.824, 23.412, 11.966], [2.84, 31.388, 11.962], [0.702, 4.514, 11.996], [0.734, 12.57, 11.967], [0.735, 20.534, 11.957], [0.701, 28.49, 11.948], [3.954, 1.151, 12.773], [3.93, 9.249, 12.781], [3.946, 17.192, 12.76], [3.948, 25.138, 12.76], [1.814, 2.731, 12.781], [1.835, 10.828, 12.791], [1.83, 18.798, 12.794], [1.805, 26.746, 12.77], [3.877, 3.35, 12.803], [3.913, 11.479, 12.858], [3.927, 19.448, 12.91], [3.889, 27.367, 12.886], [1.798, 0.503, 12.86], [1.766, 8.63, 12.797], [1.805, 16.599, 12.863], [1.806, 24.524, 12.887], [7.144, 25.843, 15.593], [5.465, 21.943, 14.537], [3.634, 50.316, 15.62], [6.637, 32.968, 15.63], [4.766, 29.479, 14.61], [6.526, 39.55, 15.164], [4.479, 36.393, 15.144], [6.349, 46.441, 14.637], [4.172, 43.008, 15.635], [5.152, 25.777, 19.172], [7.559, 22.218, 18.612], [5.715, 50.673, 19.172], [4.682, 32.905, 19.144], [7.044, 29.343, 18.67], [4.348, 40.011, 18.881], [6.63, 36.453, 18.861], [3.919, 47.091, 18.687], [6.24, 43.586, 19.12], [7.427, 26.879, 22.488], [5.548, 23.327, 22.488], [3.669, 19.774, 22.488], [6.958, 33.984, 22.488], [5.078, 30.432, 22.488], [6.488, 41.09, 22.488], [4.608, 37.537, 22.488], [6.018, 48.195, 22.488], [4.139, 44.642, 22.488], [7.584, 24.511, 25.99], [5.705, 20.958, 25.99], [3.825, 49.379, 25.99], [7.114, 31.616, 25.99], [5.235, 28.064, 25.99], [6.644, 38.721, 25.99], [4.765, 35.169, 25.99], [6.174, 45.827, 25.99], [4.295, 42.274, 25.99]]}, "work_of_adhesion_is_capped": "The calculated work to part is larger than the metal's own work of cohesion, so the work of adhesion is the latter. The work to part is the interface's, and a margin of under about 0.1 J/m² doesn't settle which would break first.", "run_times": ["search of a film's placings with PET-MAD (164 atoms): 241 s on 16 vCPUs (AMD EPYC).", "r²SCAN+rVV10 relaxation of a slab, 5 runs (36 to 164 atoms): 66 to 420 s each on 16 vCPUs (AMD EPYC, Intel Xeon)."]}